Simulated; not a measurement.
{"property": "core-level binding energies and their shifts (XPS)", "surface": "bare Rh(111)", "series": ["Core levels after adsorption of compounds of Hf on bare Rh(111), changing the ligands", "Core levels after adsorption of HfCp(NMe2)3 on the close-packed faces of bare metals, changing the metal"], "slab": "The slab was cut from the bulk crystal, with 4 atomic layers. The lowest 2 are held at the bulk's places. Here its cell has 64 Rh, Hf, 11 C, 23 H and 3 N in all, on 0.99 nm², which makes 1.01 of the added species per nm².", "definition": "A binding energy is the energy that takes one electron out of that atom's core shell, with the other electrons relaxed and the nuclei held, as in the main line of an X-ray photoelectron spectrum (XPS). It counts from the Fermi level. For a shift from a gas, the clean face's work function is added. A shift is this line less the other, so that a positive one is a higher binding energy. Its initial-state part is the change in the depth of the shell's Kohn–Sham level without a hole, and its final-state part is the rest, which is negative where the hole is better screened. Satellites, multiplets and vibrations are left out.", "method": "Plane-wave PAW DFT in VASP 6.6.1, in r²SCAN, RPBE and PBEsol, all on that one structure, with a cutoff of 450 eV, real-space projectors, Gaussian smearing of 0.15 eV, a Γ-centred 3×3 mesh, and the Coulomb kernel cut off across the vacuum. The PAW files are Rh, Hf_sv_GW, C, H and N_GW. Each energy is the difference of two self-consistent total energies, with and without the hole (ΔSCF). The hole is spherical and has no spin, and the rest of the core is frozen. The runs have no spin. The electron goes to the Fermi level. Our own classical correction, for a charge and its mirror image with the calculated dipole, takes out the repulsion of the hole's periodic images. Charges are Bader's, from critic2, and count the hole's own. They're only a rough guide to a shift, since a hole makes its atom's basin swell, and the border between two atoms of one element moves easily. So a species' gain of Bader electrons overstates what the hole draws from the slab, most of all where its atom is bonded to the surface. A bond here is a distance within about 0.4 Å of the sum of two covalent radii.", "scale": "The calculation gives only differences, so each functional is made to match one measured line of each element, which no shift depends on: Hf 4f7/2 at 14.2 eV from the Fermi level in hafnium (as given by the X-Ray Data Booklet); N 1s at 405.52 eV in NH3 gas (as given by Jana and Herbert, 2023); C 1s at 290.84 eV in CH4 gas (as given by Wang and Chong, 2025); Rh 3d5/2 at 307.2 eV from the Fermi level in rhodium (as given by the X-Ray Data Booklet).", "known_errors": "Our lab check was on faces of metals, clean and with atoms or small molecules. r²SCAN missed 19 measured shifts of the substrate's own top atoms by 0.07 eV on average, or 20% of their mean size (RPBE by 0.06 eV and PBEsol by 0.06 eV), and by 0.1 at most, and had the right sign in 15 of the 15 of 0.2 eV or more. It missed 34 binding energies by 0.20 eV on average, or 0.05% (RPBE by 0.26 eV and PBEsol by 0.27 eV), and by 0.7 at most. In a change of those from one species or surface to another it missed by 0.29 eV, or 23% of the changes' mean size. That met our own marks. It had no case like this one, with such a species on this sort of substrate, so these values' errors may be larger. A transition metal's own line in a compound is less sure: r²SCAN missed 6 measured shifts of Ti, Cr, Fe and Co between gases by 0.45 eV on average, or 18% (HSE06 by 0.30 eV). The scale of Hf is set in a metallic crystal, and carries over to other materials less well. On such scales r²SCAN's binding energies of gases were off from measurements by -0.1 to +0.1 eV for Sn, -1.2 to -0.3 eV for Ti, -1.1 to -0.3 eV for Cr, +0.3 to +0.4 eV for Fe and +0.2 to +0.9 eV for Co (at most 0.3%), and no other element was tested. A distance between such a line and another element's has that error too, and shifts between like compounds should be surer. On the molecules by which we chose the PAW files, r²SCAN's shifts differed on average from those of all-electron PySCF, whose whole core relaxes, by 0.04 eV for Hf (2%; 3 molecules; 0.25 eV in the final-state part alone), 0.04 eV for N (1%; 8 molecules; 0.02 eV in the final-state part alone) and 0.05 eV for C (1%; 10 molecules; 0.03 eV in the final-state part alone). No all-electron calculation has tested the frozen core of Rh. In tests on Al, Cu or Ru, a line moved by 0.02 eV on average and 0.07 at most with the holes twice as far apart, at the same coverage (6 holes, in PBEsol); by 0.01 eV on average and 0.02 at most with a finer k-mesh (6 holes, in PBEsol); by 0.04 eV on average and 0.14 at most with a cutoff of 600 eV and exact projectors (6 holes, in r²SCAN). At the top of a tall species the holes' distance moved one by 0.11 eV. No thicker slab of a metal was tested. No shift of a surface species from a free molecule was checked against measurements, and such a one also has the error of the face's vacuum level. The lines are for this coverage, and include the field of the species in the other cells. In three PBEsol tests outside metals, a quarter of the coverage moved a line by 0.14 to 0.37 eV, or 14 to 27% of the species' change to the vacuum level. A line also depends on its structure: bonds 0.02 Å shorter moved one molecule's Hf 4f by 0.22 eV.", "doubts_on_the_structure": ["It counts as whole, but has 4 Hf–C bonds stretched by over 18%, and so has gone part of the way to a reaction."], "substrate": {"about": "Its own lines are of a hole in a supercell of 64 atoms of the bulk crystal, at the slab's calculated lattice. The scales' crystals have lattices of their own, so even a pure metal's line can differ a little from the one that sets its scale.", "binding_energy_eV": {"Rh 3d5/2": {"r²SCAN": 307.22, "RPBE": 307.22, "PBEsol": 307.22}}, "clean_face's_work_function_eV": {"r²SCAN": 5.14, "RPBE": 4.97, "PBEsol": 5.29}, "work_function_with_the_species_in_r²SCAN_eV": 3.21}, "lines": [{"line": "Hf 4f7/2", "atom": "Hf1", "which_is": "Hf in HfCp(NMe2)3, bonded to 3 N, H and C, and to 3 Rh of the surface", "atoms_like_it_with_itself": 1, "bond_lengths_ang": {"N": [2.09, 2.11, 2.13], "H": [2.13], "C": [2.54], "surface Rh": [2.62, 2.74, 2.82]}, "height_over_the_clean_face's_outermost_heavy_atom_ang": 2.4, "binding_energy_eV": {"r²SCAN": 15.35, "RPBE": 15.21, "PBEsol": null}, "why_null": {"PBEsol": "Its electrons didn't reach self-consistency."}, "shifts": [{"from": "free HfCp(NMe2)3's Hf bonded to 3 N and 5 C", "eV": {"r²SCAN": 0.04, "RPBE": -0.05}, "initial-state_part_in_r²SCAN_eV": 2.22, "final-state_part_in_r²SCAN_eV": -2.18}], "in_r²SCAN": {"bader_charge_without_and_with_the_hole_e": [2.17, 1.99], "species'_gain_of_bader_electrons_with_the_hole": 1.01, "correction_for_the_hole's_images_already_included_eV": -0.01}}, {"line": "N 1s", "atom": "N2", "which_is": "N in HfCp(NMe2)3, bonded to 2 C and Hf, and to Rh of the surface", "atoms_like_it_with_itself": 2, "bond_lengths_ang": {"C": [1.46, 1.46], "Hf": [2.13], "surface Rh": [2.16]}, "height_over_the_clean_face's_outermost_heavy_atom_ang": 2.3, "binding_energy_eV": {"r²SCAN": 398.64, "RPBE": 398.65, "PBEsol": null}, "why_null": {"PBEsol": "Its electrons didn't reach self-consistency."}, "shifts": [{"from": "free HfCp(NMe2)3's N bonded to 2 C and Hf (the mean of 3 such atoms, at 402.88 eV in r²SCAN, which lie from 402.71 to 402.98)", "eV": {"r²SCAN": 0.9, "RPBE": 0.79}, "initial-state_part_in_r²SCAN_eV": 3.17, "final-state_part_in_r²SCAN_eV": -2.27}], "in_r²SCAN": {"bader_charge_without_and_with_the_hole_e": [-1.2, -1.18], "species'_gain_of_bader_electrons_with_the_hole": 0.71, "correction_for_the_hole's_images_already_included_eV": -0.01}}, {"line": "C 1s", "atom": "C3", "which_is": "C in HfCp(NMe2)3, bonded to H and 2 C, and to Rh of the surface", "atoms_like_it_with_itself": 4, "bond_lengths_ang": {"H": [1.09], "C": [1.45, 1.49], "surface Rh": [2.19]}, "height_over_the_clean_face's_outermost_heavy_atom_ang": 2.0, "binding_energy_eV": {"r²SCAN": 284.04, "RPBE": 284.09, "PBEsol": null}, "why_null": {"PBEsol": "Its electrons didn't reach self-consistency."}, "shifts": [{"from": "free HfCp(NMe2)3's C bonded to H, 2 C and Hf", "eV": {"r²SCAN": -0.76, "RPBE": -0.78}, "initial-state_part_in_r²SCAN_eV": 1.9, "final-state_part_in_r²SCAN_eV": -2.66}], "in_r²SCAN": {"bader_charge_without_and_with_the_hole_e": [-0.05, -1.11], "species'_gain_of_bader_electrons_with_the_hole": 0.92, "range_of_the_like_atoms'_initial-state_shifts_from_this_one_eV": [-0.19, 0.13], "correction_for_the_hole's_images_already_included_eV": 0.0}}, {"line": "C 1s", "atom": "C4", "which_is": "C in HfCp(NMe2)3, bonded to H, 2 C and Hf, and to Rh of the surface", "atoms_like_it_with_itself": 1, "bond_lengths_ang": {"H": [1.12], "C": [1.49, 1.52], "Hf": [2.54], "surface Rh": [2.18]}, "height_over_the_clean_face's_outermost_heavy_atom_ang": 2.1, "binding_energy_eV": {"r²SCAN": 284.49, "RPBE": 284.53, "PBEsol": null}, "why_null": {"PBEsol": "Its electrons didn't reach self-consistency."}, "shifts": [{"from": "free HfCp(NMe2)3's C bonded to H, 2 C and Hf", "eV": {"r²SCAN": -0.27, "RPBE": -0.3}, "initial-state_part_in_r²SCAN_eV": 2.29, "final-state_part_in_r²SCAN_eV": -2.56}], "in_r²SCAN": {"bader_charge_without_and_with_the_hole_e": [-0.22, -1.09], "species'_gain_of_bader_electrons_with_the_hole": 0.93, "correction_for_the_hole's_images_already_included_eV": -0.01}}, {"line": "N 1s", "atom": "N5", "which_is": "N in HfCp(NMe2)3, bonded to 2 C and Hf", "atoms_like_it_with_itself": 1, "bond_lengths_ang": {"C": [1.45, 1.45], "Hf": [2.11]}, "height_over_the_clean_face's_outermost_heavy_atom_ang": 4.5, "doubt": "With a hole in every cell the work function is under 2 eV, so the species probably draws too many electrons. In one such test, putting the holes twice as far apart cut those by 30%, and the line by 0.11 eV. The hole draws much of an electron from the slab, although it lies over 4 Å above the surface. That state may be weak in a spectrum, whose main line would then lie higher.", "binding_energy_eV": {"r²SCAN": 398.09, "RPBE": 398.1, "PBEsol": null}, "why_null": {"PBEsol": "Its electrons didn't reach self-consistency."}, "shifts": [{"from": "free HfCp(NMe2)3's N bonded to 2 C and Hf (the mean of 3 such atoms, at 402.88 eV in r²SCAN, which lie from 402.71 to 402.98)", "eV": {"RPBE": 0.24}, "initial-state_part_in_r²SCAN_eV": 1.93, "final-state_part_in_r²SCAN_eV": -1.58}], "in_r²SCAN": {"bader_charge_without_and_with_the_hole_e": [-1.28, -1.19], "species'_gain_of_bader_electrons_with_the_hole": 0.81, "correction_for_the_hole's_images_already_included_eV": -0.17}}, {"line": "C 1s", "atom": "C6", "which_is": "C in HfCp(NMe2)3, bonded to 3 H and N", "atoms_like_it_with_itself": 6, "bond_lengths_ang": {"H": [1.09, 1.1, 1.1], "N": [1.46]}, "height_over_the_clean_face's_outermost_heavy_atom_ang": 2.8, "binding_energy_eV": {"r²SCAN": 285.5, "RPBE": 285.43, "PBEsol": null}, "why_null": {"PBEsol": "Its electrons didn't reach self-consistency."}, "shifts": [{"from": "free HfCp(NMe2)3's C bonded to 3 H and N", "eV": {"r²SCAN": -0.12, "RPBE": -0.27}, "initial-state_part_in_r²SCAN_eV": 2.1, "final-state_part_in_r²SCAN_eV": -2.22}], "in_r²SCAN": {"bader_charge_without_and_with_the_hole_e": [0.29, -0.8], "species'_gain_of_bader_electrons_with_the_hole": 0.63, "range_of_the_like_atoms'_initial-state_shifts_from_this_one_eV": [-0.19, 0.18], "correction_for_the_hole's_images_already_included_eV": -0.02}}, {"line": "Rh 3d5/2", "atom": "Rh7", "which_is": "surface Rh bonded to 9 Rh, and to N and Hf of the species", "atoms_like_it_with_itself": 2, "bond_lengths_ang": {"Rh": "2.63 to 2.84", "species N": [2.21], "species Hf": [2.74]}, "height_over_the_clean_face's_outermost_heavy_atom_ang": 0.3, "binding_energy_eV": {"r²SCAN": 307.16, "RPBE": 307.12, "PBEsol": null}, "why_null": {"PBEsol": "Its electrons didn't reach self-consistency."}, "shifts": [{"from": "the substrate's own line", "eV": {"r²SCAN": -0.06, "RPBE": -0.1}, "initial-state_part_in_r²SCAN_eV": -0.24, "final-state_part_in_r²SCAN_eV": 0.18}], "in_r²SCAN": {"bader_charge_without_and_with_the_hole_e": [-0.04, -0.13], "correction_for_the_hole's_images_already_included_eV": 0.0}}, {"line": "Rh 3d5/2", "atom": "Rh8", "which_is": "surface Rh bonded to 9 Rh, and to C and Hf of the species", "atoms_like_it_with_itself": 1, "bond_lengths_ang": {"Rh": "2.65 to 2.83", "species C": [2.18], "species Hf": [2.62]}, "height_over_the_clean_face's_outermost_heavy_atom_ang": 0.3, "binding_energy_eV": {"r²SCAN": 307.18, "RPBE": 307.14, "PBEsol": null}, "why_null": {"PBEsol": "Its electrons didn't reach self-consistency."}, "shifts": [{"from": "the substrate's own line", "eV": {"r²SCAN": -0.04, "RPBE": -0.08}, "initial-state_part_in_r²SCAN_eV": -0.37, "final-state_part_in_r²SCAN_eV": 0.33}], "in_r²SCAN": {"bader_charge_without_and_with_the_hole_e": [-0.16, -0.23], "correction_for_the_hole's_images_already_included_eV": 0.0}}, {"line": "Rh 3d5/2", "atom": "Rh9", "which_is": "surface Rh bonded to 9 Rh, and to 2 C of the species", "atoms_like_it_with_itself": 1, "bond_lengths_ang": {"Rh": "2.62 to 2.84", "species C": [2.12, 2.2]}, "height_over_the_clean_face's_outermost_heavy_atom_ang": 0.1, "binding_energy_eV": {"r²SCAN": 307.24, "RPBE": 307.22, "PBEsol": null}, "why_null": {"PBEsol": "Its electrons didn't reach self-consistency."}, "shifts": [{"from": "the substrate's own line", "eV": {"r²SCAN": 0.02, "RPBE": 0.0}, "initial-state_part_in_r²SCAN_eV": -0.26, "final-state_part_in_r²SCAN_eV": 0.28}], "in_r²SCAN": {"bader_charge_without_and_with_the_hole_e": [0.07, -0.06], "correction_for_the_hole's_images_already_included_eV": 0.0}}, {"line": "Rh 3d5/2", "atom": "Rh10", "which_is": "surface Rh bonded to 9 Rh, and to C of the species", "atoms_like_it_with_itself": 2, "bond_lengths_ang": {"Rh": "2.66 to 2.76", "species C": [2.19]}, "height_over_the_clean_face's_outermost_heavy_atom_ang": 0.1, "binding_energy_eV": {"r²SCAN": 306.81, "RPBE": 306.81, "PBEsol": null}, "why_null": {"PBEsol": "Its electrons didn't reach self-consistency."}, "shifts": [{"from": "the substrate's own line", "eV": {"r²SCAN": -0.41, "RPBE": -0.41}, "initial-state_part_in_r²SCAN_eV": -0.58, "final-state_part_in_r²SCAN_eV": 0.17}], "in_r²SCAN": {"bader_charge_without_and_with_the_hole_e": [0.01, -0.1], "range_of_the_like_atoms'_initial-state_shifts_from_this_one_eV": [0.0, 0.2], "correction_for_the_hole's_images_already_included_eV": 0.0}}], "agreement_of_the_functionals": {"shifts_whose_sign_they_agree_on": 6, "shifts_whose_sign_they_disagree_on": 0, "other_shifts_within_0.1_eV_of_zero_in_one_or_more": 4, "their_mean_span": "0.06 eV, or 20% of the shifts' mean size"}, "clean_face's_top_atoms'_binding_energies_in_r²SCAN_eV": ["Rh bonded to 9 Rh, 0.0 Å deep: 306.79", "Rh bonded to 12 Rh, 2.2 Å deep: 307.41"], "structure": {"about": "In Å, with z along the outward normal. The atoms with lines are numbered, and the rest of the species and the slab's nearest atoms follow.", "cell_ang": [[10.714, 0.0, 0.0], [-5.357, 9.279, 0.0], [0.0, 0.0, 23.0]], "atoms": ["Hf1 0.00 0.00 0.00", "N2 -0.11 -2.12 -0.11", "C3 4.21 2.61 -0.39", "C4 2.18 1.26 -0.29", "N5 0.24 0.13 2.09", "C6 -1.28 -2.86 0.37", "Rh7 -1.51 0.68 -2.18", "Rh8 1.26 0.70 -2.19", "Rh9 3.95 0.56 -2.33", "Rh10 5.18 2.98 -2.32", "C 2.73 2.67 -0.42", "C 4.56 1.20 -0.32", "C 3.39 0.39 -0.29", "H 1.61 1.22 0.68", "H 2.22 3.46 0.14", "H 4.78 3.35 0.18", "H 5.54 0.86 -0.01", "H 3.40 -0.63 0.07", "C -2.89 0.17 0.63", "N -1.84 0.99 -0.02", "C -1.93 2.40 0.36", "H -3.51 0.79 1.28", "H -3.52 -0.32 -0.12", "H -2.45 -0.61 1.25", "H -1.04 2.94 0.04", "H -2.80 2.89 -0.11", "H -2.04 2.50 1.45", "C 1.51 -0.27 2.68", "C -0.63 0.61 3.14", "H 2.20 -0.67 1.93", "H 2.02 0.59 3.16", "H 1.38 -1.04 3.44", "H -0.20 1.49 3.65", "H -1.60 0.89 2.75", "H -0.79 -0.16 3.91", "C 1.08 -2.81 0.39", "H 1.16 -3.82 -0.05", "H 1.99 -2.28 0.11", "H 1.03 -2.90 1.49", "H -2.21 -2.40 0.02", "H -1.27 -2.90 1.47", "H -1.27 -3.89 -0.02", "Rh 2.52 3.01 -2.43", "Rh -0.11 -1.72 -2.23", "Rh -2.84 2.98 -2.47", "Rh 6.57 5.26 -2.47", "Rh 3.88 5.31 -2.48", "Rh -4.13 0.63 -2.48", "Rh 5.25 -1.72 -2.47", "Rh -0.15 3.00 -2.46", "Rh -2.82 -1.68 -2.46", "Rh 2.57 -1.72 -2.46", "Rh 3.88 -0.88 -4.59", "Rh 3.89 3.74 -4.60", "Rh 5.23 1.43 -4.59", "Rh 6.56 3.73 -4.59", "Rh 2.57 1.42 -4.59", "Rh -0.11 1.40 -4.54", "Rh -1.44 -0.88 -4.53", "Rh -2.80 1.41 -4.59", "Rh 1.21 -0.87 -4.53", "Rh 6.55 -3.98 -2.46", "Rh 3.89 -4.00 -2.47"]}, "run_times": ["the ground state of a slab in VASP, in PBEsol and then RPBE and then r²SCAN (102 atoms): 5,038 s on 16 vCPUs (AMD EPYC).", "a core hole of a slab in VASP, in PBEsol and then RPBE and then r²SCAN, 10 runs (102 atoms): 2,416 to 4,987 s each on 16 vCPUs (AMD EPYC, Intel Xeon)."]}